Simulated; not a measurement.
{"formula": "Sr8MgZn2", "space_group": "C2/m", "property": "magnetic ground state among collinear orders", "method": {"name": "r²SCAN", "program": "dft", "known_error": "On metals with no moment on V to Ni or in an f shell in our tests, it told rightly whether a magnet has a net moment or is an antiferromagnet in 4 of 7, gave moments to 7 of 18 that have no magnetic order, and made weak magnets' moments several times too large. Its competing phases and elements may have used any of our builds. Put on one zero, their energies agreed within 0.13 meV per atom in nine of ten, but about one magnetic run in fifty ended in another state."}, "notes": ["The moments are spins alone, and a site's is that within a sphere whose radius is about 0.4 of its atom's shortest bond.", "r²SCAN can give a metal moments that are too large, or that the real one lacks, and can choose the wrong order."], "caution": "Some of these results are doubtful; see the notes after them.", "structure": {"cell": {"a": 10.31, "b": 15.125, "c": 6.317, "beta": 104.47}, "sites": [["Sr", "4g", 0, 0.2439, 0], ["Sr", "4i", 0.377, 0, 0.2003], ["Sr", "8j", 0.1951, 0.1309, 0.5882], ["Mg", "2a", 0, 0, 0], ["Zn", "4h", 0, 0.3158, 0.5]], "relaxed_in": "r²SCAN", "starting_structure": "a calculated one from the Alexandria database"}, "values": {"magnetic_order": "antiferromagnetic", "kind_of_order_is_decided_in_this_method": true, "net_moment_μB_per_formula_unit": 0.0, "site_moments_μB": {"Zn": [0.24, -0.24]}, "list_of_orders": [{"order": "the ground state's order (spins opposed in none of the Zn–Zn pairs at 5.55 Å, all at 6.27 Å and all at 7.37 Å)", "energy_meV_per_magnetic_atom": -14.1}, {"order": "parallel spins", "energy_meV_per_magnetic_atom": 0}, {"order": "spins opposed in 2/3 of the Zn–Zn pairs at 5.55 Å, all at 6.27 Å and half at 7.37 Å", "energy_meV_per_magnetic_atom": 3.8}, {"order": "spins opposed in 1/3 of the Zn–Zn pairs at 5.55 Å, all at 6.27 Å and half at 7.37 Å", "energy_meV_per_magnetic_atom": 10.4}]}, "ground_state": {"method": "r²SCAN", "program": "dft", "energy_above_hull_meV_per_atom": 63}, "notes_on_the_results": {"notes": ["By their coarse meshes of k-points, the list's energies can be several meV off.", "In a separate calculation of its elastic constants at 0 K, a strain lowered the structure's energy, so it came out mechanically unstable. These values are for it undistorted.", "Spins are parallel out to 5.57 Å, and opposed in all of the Zn–Zn pairs at 6.32 Å and in all at 7.36 Å. The spins form alternating (001) layers, 6.1 Å apart.", "This is the lowest state found from 13 collinear starts. The list's distances and energies, per Zn, are from rougher runs with fewer k-points, on the structure relaxed from parallel spins. With the two compared states relaxed and with the full k-points, this state lies 13.4 meV per Zn below parallel spins. The list leaves out further states, from +12.3 up."]}}